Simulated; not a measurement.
{"material": "amorphous Al₈₀Zr₂₀ oxide", "family": "amorphous high-κ oxides", "design": {"base": "Al", "second": "Zr", "second_percent": 20, "third": null, "third_percent": 0, "fourth": null, "fourth_percent": 0, "nitrogen": 0}, "nominal_atomic_percent": {"Al": 30.77, "O": 61.54, "Zr": 7.69}, "method": "One cell of this glass, which learned potentials quenched from the melt and DFT then relaxed. One cell's values scatter about the glass's. Springs kept the hot anions from pairing. So fast a quench leaves more disorder than a real glass has, and the composition may really crystallise or unmix. VASP then calculated the cells in r²SCAN+rVV10 at one k-point, without spin. A cell counts as relaxed if no force is over 0.15 eV/Å. A learned potential proposes how the ions follow a strain or a field, and directions in which it slides are pinned. That can leave one cell's modulus a fifth too high. The moduli are Voigt's averages, an upper bound. Neighbours are counted within 1.32 times the cation's usual distance to its three nearest anions, and their means are over the cations. The mean bond length averages each kind of bond's median. The formation energy is from the elements' crystals and molecules, whose runs had their own cutoff and k-meshes, with no correction. The electrons' responses are plain r²SCAN's. The spectrum is of independent electrons on a finer mesh, with the empty bands raised by HSE06's shift. Tauc's line is fitted where α is 30,000 to 200,000 per cm, and no gap is given where it ends well below the cells' lowest transitions. The index is at 633 nm, from ε∞ in a finite field, with that spectrum's dispersion.", "check_against_measurements": {"summary": "Against measurements on dense films and bulk glasses of oxides and oxynitrides, this method's mean error, and its root-mean-square error in a change, were: density 1% low and 5% (45 cases); Young's modulus 18% low and 21% (29 cases); index 1% high and 3% (34 cases); dielectric constant κ 3% low and 37% (76 cases); Tauc gap 13% low and 23% (31 cases, and 1 with no value). Over amorphous materials of all sorts, they were 1% high and 2% for 50 bond lengths, and 1% high and 13% for 53 coordination numbers. No formation energy or thermal conductivity was compared.", "properties": {"density": {"bar": "met", "least_change_taken_as_resolved": "12%"}, "Young's modulus": {"bar": "missed, with an error in a change of 21% (23% among films), against a bar of 11% and 64% for predicting no change", "least_change_taken_as_resolved": "26%"}, "refractive index": {"bar": "missed, with an error in a change of 4.1% among films, against a bar of 3.5% and 19% for predicting no change", "least_change_taken_as_resolved": "7%"}, "dielectric constant κ": {"bar": "missed, with an error in a change of 37% (45% among films), against a bar of 15% and 90% for predicting no change", "least_change_taken_as_resolved": "57%"}, "Tauc gap": {"bar": "missed, with an error in a change of 23%, against a bar of 9% and 39% for predicting no change", "least_change_taken_as_resolved": "26%"}, "mean bond length": {"bar": "missed, with an error in a change of 2.7% among films, against a bar of 2% and 22% for predicting no change", "least_change_taken_as_resolved": "4%"}, "mean coordination number": {"bar": "missed, with an error in a change of 13% (15% among films), against a bar of 10% and 69% for predicting no change", "least_change_taken_as_resolved": "17%"}}}, "atoms_in_the_cell": {"Al": 30, "O": 61, "Zr": 8}, "density_g_per_cm3": 3.67, "youngs_modulus_gpa": 125.069, "mean_coordination": 5.0, "mean_bond_length_angstrom": 1.899, "formation_energy_ev_per_atom": -3.296, "static_dielectric_constant": 12.975, "refractive_index": 1.785, "tauc_gap_ev": 5.541, "bulk_modulus_gpa": 106.238, "shear_modulus_gpa": 47.963, "electronic_dielectric_constant": 3.122, "hse06_gap_between_levels_at_gamma_ev": 5.709, "failures": [], "structure_from_the_learned_potential": {"cubic_cell_side_angstrom": 10.431, "positions_angstrom": {"Al": [[10.362, 4.529, 9.678], [0.189, 1.557, 0.012], [7.056, 3.357, 5.581], [3.882, 1.566, 1.708], [9.672, 7.921, 6.703], [3.196, 9.471, 1.854], [10.025, 4.75, 4.197], [3.045, 1.968, 9.118], [3.315, 10.224, 6.594], [2.359, 3.704, 4.245], [8.372, 5.825, 6.242], [6.039, 2.362, 8.038], [9.347, 7.298, 9.316], [5.48, 6.987, 2.032], [5.155, 3.955, 2.634], [6.829, 2.047, 0.518], [3.158, 6.722, 3.061], [7.644, 3.161, 2.859], [1.249, 8.39, 4.878], [1.748, 0.758, 4.171], [8.268, 10.027, 9.237], [9.291, 0.97, 2.682], [5.748, 4.79, 10.275], [3.296, 2.832, 6.572], [5.25, 10.314, 9.758], [10.22, 3.278, 6.644], [3.818, 7.875, 8.197], [1.984, 7.138, 0.195], [3.274, 5.214, 9.114], [1.907, 5.936, 6.071]], "O": [[0.326, 7.525, 10.301], [5.087, 3.117, 6.705], [10.086, 3.725, 8.243], [6.902, 0.476, 10.084], [2.628, 9.158, 7.823], [0.867, 7.359, 6.303], [8.898, 3.946, 5.586], [8.129, 1.861, 4.067], [9.394, 6.32, 4.801], [8.252, 2.045, 1.574], [6.668, 4.274, 1.565], [6.244, 6.428, 0.542], [2.925, 0.529, 2.823], [2.915, 2.358, 0.478], [6.548, 3.216, 9.585], [0.319, 3.268, 0.464], [9.47, 7.224, 2.344], [7.805, 7.583, 6.072], [1.204, 8.813, 3.17], [3.326, 4.528, 5.522], [4.929, 7.412, 6.704], [2.473, 2.173, 5.043], [2.442, 6.898, 4.606], [2.154, 6.218, 1.741], [1.062, 4.238, 3.188], [9.053, 5.623, 10.215], [8.38, 8.518, 10.145], [0.062, 0.536, 1.393], [6.28, 3.591, 3.999], [9.848, 9.161, 5.377], [10.009, 8.887, 8.142], [6.944, 7.178, 2.946], [2.026, 8.862, 0.769], [8.828, 9.685, 2.735], [2.966, 3.555, 8.261], [7.747, 10.059, 7.524], [4.146, 8.098, 2.442], [6.817, 5.03, 6.263], [2.745, 1.285, 7.341], [7.272, 9.728, 4.9], [1.567, 1.007, 9.468], [0.065, 1.154, 3.981], [4.619, 5.681, 2.928], [2.941, 6.114, 7.496], [4.905, 10.275, 6.042], [9.578, 0.765, 9.271], [8.826, 4.496, 2.881], [1.575, 5.258, 9.906], [3.455, 3.327, 2.819], [10.305, 1.467, 6.664], [0.868, 4.445, 5.685], [2.046, 9.921, 5.396], [4.025, 4.619, 0.346], [7.347, 2.071, 6.777], [3.45, 7.034, 9.7], [5.13, 5.242, 8.616], [5.508, 2.201, 1.751], [5.241, 8.984, 8.646], [4.326, 10.398, 0.817], [4.77, 1.383, 8.908], [9.208, 6.458, 7.718]], "Zr": [[8.62, 0.637, 5.61], [8.382, 8.157, 4.0], [2.106, 4.135, 1.258], [8.13, 5.96, 1.556], [0.769, 0.071, 7.919], [0.019, 8.857, 1.503], [6.276, 9.012, 6.632], [4.883, 5.393, 6.682]]}}, "structure_relaxed_by_dft": {"cubic_cell_side_angstrom": 10.44, "positions_angstrom": {"Al": [[10.375, 4.541, 9.688], [0.182, 1.565, 0.018], [7.046, 3.362, 5.585], [3.879, 1.575, 1.722], [9.683, 7.927, 6.703], [3.2, 9.485, 1.865], [10.033, 4.755, 4.198], [3.046, 1.972, 9.135], [3.309, 10.237, 6.603], [2.367, 3.706, 4.25], [8.374, 5.832, 6.246], [6.046, 2.355, 8.043], [9.36, 7.32, 9.316], [5.486, 6.995, 2.026], [5.162, 3.957, 2.628], [6.832, 2.051, 0.518], [3.16, 6.738, 3.061], [7.655, 3.164, 2.856], [1.258, 8.393, 4.888], [1.749, 0.762, 4.183], [8.262, 10.037, 9.249], [9.299, 0.973, 2.684], [5.759, 4.794, 10.276], [3.3, 2.834, 6.583], [5.246, 10.324, 9.772], [10.225, 3.277, 6.646], [3.819, 7.878, 8.203], [1.988, 7.143, 0.195], [3.283, 5.218, 9.125], [1.913, 5.938, 6.076]], "O": [[0.325, 7.534, 10.315], [5.094, 3.116, 6.71], [10.135, 3.722, 8.251], [6.9, 0.478, 10.097], [2.627, 9.163, 7.827], [0.862, 7.352, 6.298], [8.902, 3.945, 5.592], [8.135, 1.857, 4.055], [9.386, 6.321, 4.801], [8.26, 2.042, 1.568], [6.682, 4.275, 1.561], [6.263, 6.427, 0.541], [2.916, 0.536, 2.83], [2.914, 2.363, 0.483], [6.553, 3.215, 9.589], [0.319, 3.278, 0.468], [9.473, 7.234, 2.341], [7.815, 7.596, 6.084], [1.23, 8.798, 3.175], [3.324, 4.525, 5.535], [4.934, 7.42, 6.716], [2.473, 2.174, 5.052], [2.462, 6.899, 4.62], [2.166, 6.225, 1.737], [1.073, 4.254, 3.193], [9.067, 5.632, 10.224], [8.379, 8.527, 10.15], [0.069, 0.536, 1.397], [6.289, 3.597, 3.995], [9.862, 9.166, 5.376], [10.017, 8.886, 8.148], [6.946, 7.173, 2.952], [2.034, 8.866, 0.774], [8.843, 9.695, 2.745], [2.98, 3.56, 8.272], [7.748, 10.069, 7.535], [4.157, 8.109, 2.445], [6.819, 5.039, 6.259], [2.741, 1.288, 7.353], [7.272, 9.741, 4.907], [1.56, 1.027, 9.477], [0.064, 1.145, 3.989], [4.621, 5.685, 2.913], [2.948, 6.123, 7.503], [4.9, 10.29, 6.047], [9.588, 0.754, 9.288], [8.839, 4.496, 2.88], [1.582, 5.264, 9.917], [3.462, 3.326, 2.824], [10.309, 1.468, 6.671], [0.864, 4.447, 5.683], [2.049, 9.93, 5.4], [4.036, 4.616, 0.339], [7.354, 2.077, 6.779], [3.453, 7.035, 9.706], [5.143, 5.252, 8.623], [5.509, 2.212, 1.747], [5.238, 8.994, 8.656], [4.318, 10.419, 0.819], [4.768, 1.383, 8.915], [9.213, 6.46, 7.725]], "Zr": [[8.626, 0.63, 5.603], [8.384, 8.161, 4.001], [2.11, 4.139, 1.262], [8.139, 5.962, 1.557], [0.758, 0.076, 7.935], [0.031, 8.863, 1.512], [6.272, 9.021, 6.635], [4.885, 5.395, 6.686]]}}, "run_times": ["melt and quench on the learned potential PET-MAD-S 1.6, 3 runs (99 atoms): 5,628 to 5,799 s each on 4 vCPUs (Intel Xeon).", "r²SCAN+rVV10 relaxation in VASP, 6 runs (96 to 99 atoms): 187 to 523 s each on 16 vCPUs (AMD EPYC).", "r²SCAN response to a field in VASP, 4 runs (96 to 99 atoms): 640 to 1,398 s each on 16 vCPUs (AMD EPYC, Intel Xeon).", "r²SCAN+rVV10 force constants in VASP, 4 runs (96 to 99 atoms): 363 to 1,020 s each on 16 vCPUs (AMD EPYC, Intel Xeon).", "r²SCAN+rVV10 elastic constants in VASP, 6 runs (96 to 99 atoms): 525 to 881 s each on 16 vCPUs (AMD EPYC, Intel Xeon).", "HSE06 levels in VASP, 4 runs (96 to 99 atoms): 138 to 170 s each on 16 vCPUs (AMD EPYC).", "r²SCAN optical spectrum in VASP, 4 runs (96 to 99 atoms): 312 to 599 s each on 16 vCPUs (AMD EPYC).", "melt and quench on the learned potential PET-MAD-S 1.6 (with VASP's single points, to correct its pressure), 3 runs (96 atoms): 6,686 to 6,760 s each on 4 vCPUs (AMD EPYC)."]}